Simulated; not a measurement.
{"series": "The ions of MoF₃₋ₙClₙ, in the gas", "what_changes": "the number of F ligands that Cl replaces, n", "about": "These values are gathered from the members' own records, and the series may have further members that aren't given here. A pair of members is compared in the methods that have both. The methods disagree on it if two put it in opposite orders, each by more than any stated margin, and it's otherwise too close to tell if one is within that margin. Signs are counted likewise. A percentage is null where the mean size is within the margin. Agreement between methods doesn't show that they're right.", "quantities": [{"quantity": "the vertical ionisation energy, in eV", "methods_and_checks": ["Single points in PySCF, in a triple-zeta basis with diffuse functions (quadruple zeta for CCSD(T)), on ωB97X-D3(BJ) structures, with a shared spin–orbit shift and, unless the value is vertical, zero-point energy. A member may never have been made. The check that follows covers only the members that are marked as within it. On 24 measured vertical ionisation energies of transition metals' compounds (d⁰ and d¹⁰ halides and oxides, metallocenes and two carbonyls), ωB97M-V is off by a mean of 0.22 eV (2.3%), which passes the limit of 5% that was set beforehand, as do its trends."], "members": [{"member": "MoF3", "ωB97M-V": 9.95, "PBE0-D3(BJ)": 9.96, "r²SCAN-D4": 9.66, "B2GP-PLYP-D3(BJ)": 9.86, "CCSD(T)": 9.92}, {"member": "MoF2Cl", "ωB97M-V": 9.68, "PBE0-D3(BJ)": 9.65, "r²SCAN-D4": 9.36, "B2GP-PLYP-D3(BJ)": 9.54, "CCSD(T)": 9.61}, {"member": "MoFCl2", "ωB97M-V": 9.48, "PBE0-D3(BJ)": 9.39, "r²SCAN-D4": 9.11, "B2GP-PLYP-D3(BJ)": 9.27, "CCSD(T)": 9.35}, {"member": "MoCl3", "ωB97M-V": 9.31, "PBE0-D3(BJ)": 9.18, "r²SCAN-D4": 8.9, "B2GP-PLYP-D3(BJ)": 9.03, "CCSD(T)": 9.13}], "agreement": {"margin": 0.05, "all methods": {"on_each_member's_sign": {"agree": 4, "disagree": 0}, "on_each_pair's_order": {"agree": 6, "disagree": 0}}, "PBE0-D3(BJ) against ωB97M-V": {"on_each_member's_sign": {"agree": 4, "disagree": 0}, "on_each_pair's_order": {"agree": 6, "disagree": 0}, "mean_difference": -0.06, "mean_absolute_difference_as_percent_of_the_mean_size": 0.7, "mean_absolute_difference_in_changes_between_members_as_percent_of_their_mean_size": 22.6}, "r²SCAN-D4 against ωB97M-V": {"on_each_member's_sign": {"agree": 4, "disagree": 0}, "on_each_pair's_order": {"agree": 6, "disagree": 0}, "mean_difference": -0.348, "mean_absolute_difference_as_percent_of_the_mean_size": 3.6, "mean_absolute_difference_in_changes_between_members_as_percent_of_their_mean_size": 19.3}, "B2GP-PLYP-D3(BJ) against ωB97M-V": {"on_each_member's_sign": {"agree": 4, "disagree": 0}, "on_each_pair's_order": {"agree": 6, "disagree": 0}, "mean_difference": -0.18, "mean_absolute_difference_as_percent_of_the_mean_size": 1.9, "mean_absolute_difference_in_changes_between_members_as_percent_of_their_mean_size": 30.2}, "CCSD(T) against ωB97M-V": {"on_each_member's_sign": {"agree": 4, "disagree": 0}, "on_each_pair's_order": {"agree": 6, "disagree": 0}, "mean_difference": -0.103, "mean_absolute_difference_as_percent_of_the_mean_size": 1.1, "mean_absolute_difference_in_changes_between_members_as_percent_of_their_mean_size": 24.1}}}, {"quantity": "the adiabatic ionisation energy, in eV", "methods_and_checks": ["Single points in PySCF, in a triple-zeta basis with diffuse functions (quadruple zeta for CCSD(T)), on ωB97X-D3(BJ) structures, with a shared spin–orbit shift and, unless the value is vertical, zero-point energy. A member may never have been made. Each ion has the lowest form that any start reached. Other isomers weren't searched for, and may lie lower. The check that follows covers only the members that are marked as within it. On 23 measured adiabatic ionisation energies of transition metals' compounds (small oxides, carbonyls, Cp compounds and three monofluorides), ωB97M-V is off by a mean of 0.22 eV (2.9%), which passes the limit of 5% that was set beforehand, as do its trends."], "members": [{"member": "MoF3", "ωB97M-V": 9.54, "PBE0-D3(BJ)": 9.53, "r²SCAN-D4": 9.31, "B2GP-PLYP-D3(BJ)": 9.49, "CCSD(T)": 9.55}, {"member": "MoF2Cl", "ωB97M-V": 9.28, "PBE0-D3(BJ)": 9.24, "r²SCAN-D4": 9.04, "B2GP-PLYP-D3(BJ)": 9.18, "CCSD(T)": 9.25}, {"member": "MoFCl2", "ωB97M-V": 9.18, "PBE0-D3(BJ)": 9.08, "r²SCAN-D4": 8.88, "B2GP-PLYP-D3(BJ)": 9.01, "CCSD(T)": 9.11}, {"member": "MoCl3", "ωB97M-V": 9.11, "PBE0-D3(BJ)": 8.98, "r²SCAN-D4": 8.77, "B2GP-PLYP-D3(BJ)": 8.86, "CCSD(T)": 8.98}], "agreement": {"margin": 0.05, "all methods": {"on_each_member's_sign": {"agree": 4, "disagree": 0}, "on_each_pair's_order": {"agree": 6, "disagree": 0}}, "PBE0-D3(BJ) against ωB97M-V": {"on_each_member's_sign": {"agree": 4, "disagree": 0}, "on_each_pair's_order": {"agree": 6, "disagree": 0}, "mean_difference": -0.07, "mean_absolute_difference_as_percent_of_the_mean_size": 0.8, "mean_absolute_difference_in_changes_between_members_as_percent_of_their_mean_size": 30.2}, "r²SCAN-D4 against ωB97M-V": {"on_each_member's_sign": {"agree": 4, "disagree": 0}, "on_each_pair's_order": {"agree": 6, "disagree": 0}, "mean_difference": -0.277, "mean_absolute_difference_as_percent_of_the_mean_size": 3.0, "mean_absolute_difference_in_changes_between_members_as_percent_of_their_mean_size": 28.1}, "B2GP-PLYP-D3(BJ) against ωB97M-V": {"on_each_member's_sign": {"agree": 4, "disagree": 0}, "on_each_pair's_order": {"agree": 6, "disagree": 0}, "mean_difference": -0.142, "mean_absolute_difference_as_percent_of_the_mean_size": 1.5, "mean_absolute_difference_in_changes_between_members_as_percent_of_their_mean_size": 48.2}, "CCSD(T) against ωB97M-V": {"on_each_member's_sign": {"agree": 4, "disagree": 0}, "on_each_pair's_order": {"agree": 6, "disagree": 0}, "mean_difference": -0.055, "mean_absolute_difference_as_percent_of_the_mean_size": 0.6, "mean_absolute_difference_in_changes_between_members_as_percent_of_their_mean_size": 33.1}}}, {"quantity": "the adiabatic electron affinity, in eV", "methods_and_checks": ["Single points in PySCF, in a triple-zeta basis with diffuse functions (quadruple zeta for CCSD(T)), on ωB97X-D3(BJ) structures, with a shared spin–orbit shift and, unless the value is vertical, zero-point energy. A member may never have been made. Each ion has the lowest form that any start reached. Other isomers weren't searched for, and may lie lower. The check that follows covers only the members that are marked as within it. On 36 measured adiabatic electron affinities of transition metals' compounds (mostly oxides and carbonyls, with only two halides), ωB97M-V is off by a mean of 0.20 eV (9.8%), which passes the limit of 12% that was set beforehand, as do its trends."], "members": [{"member": "MoF3", "note": "The triplet of MoF3⁻ lies too close to its quintet to be sure of its spin.", "ωB97M-V": 1.19, "PBE0-D3(BJ)": 1.2, "r²SCAN-D4": 1.17, "B2GP-PLYP-D3(BJ)": 1.22, "CCSD(T)": 1.28}, {"member": "MoF2Cl", "ωB97M-V": 1.69, "PBE0-D3(BJ)": 1.65, "r²SCAN-D4": 1.61, "B2GP-PLYP-D3(BJ)": 1.68, "CCSD(T)": 1.74}, {"member": "MoFCl2", "ωB97M-V": 2.14, "PBE0-D3(BJ)": 2.06, "r²SCAN-D4": 1.99, "B2GP-PLYP-D3(BJ)": 2.07, "CCSD(T)": 2.15}, {"member": "MoCl3", "ωB97M-V": 2.52, "PBE0-D3(BJ)": 2.4, "r²SCAN-D4": 2.31, "B2GP-PLYP-D3(BJ)": 2.39, "CCSD(T)": 2.48}], "agreement": {"margin": 0.05, "all methods": {"on_each_member's_sign": {"agree": 4, "disagree": 0}, "on_each_pair's_order": {"agree": 6, "disagree": 0}}, "PBE0-D3(BJ) against ωB97M-V": {"on_each_member's_sign": {"agree": 4, "disagree": 0}, "on_each_pair's_order": {"agree": 6, "disagree": 0}, "mean_difference": -0.0575, "mean_absolute_difference_as_percent_of_the_mean_size": 3.3, "mean_absolute_difference_in_changes_between_members_as_percent_of_their_mean_size": 9.7}, "r²SCAN-D4 against ωB97M-V": {"on_each_member's_sign": {"agree": 4, "disagree": 0}, "on_each_pair's_order": {"agree": 6, "disagree": 0}, "mean_difference": -0.115, "mean_absolute_difference_as_percent_of_the_mean_size": 6.1, "mean_absolute_difference_in_changes_between_members_as_percent_of_their_mean_size": 14.4}, "B2GP-PLYP-D3(BJ) against ωB97M-V": {"on_each_member's_sign": {"agree": 4, "disagree": 0}, "on_each_pair's_order": {"agree": 6, "disagree": 0}, "mean_difference": -0.045, "mean_absolute_difference_as_percent_of_the_mean_size": 3.2, "mean_absolute_difference_in_changes_between_members_as_percent_of_their_mean_size": 12.2}, "CCSD(T) against ωB97M-V": {"on_each_member's_sign": {"agree": 4, "disagree": 0}, "on_each_pair's_order": {"agree": 6, "disagree": 0}, "mean_difference": 0.0275, "mean_absolute_difference_as_percent_of_the_mean_size": 2.5, "mean_absolute_difference_in_changes_between_members_as_percent_of_their_mean_size": 9.7}}}, {"quantity": "the peak of the total cross section for ionisation by electrons, in Å²", "methods_and_checks": ["The binary-encounter-Bethe (BEB) model, on PySCF's Hartree–Fock orbitals with its threshold moved to DFT's ionisation energy, or on G₀W₀'s levels from ωB97X-D3(BJ). Both have core potentials beyond Ne. On 1 measured peak cross section of a transition metal's compound, BEB on Hartree–Fock's levels is off by 0.30 Å² (2.0%), but that is too few to judge."], "members": [{"member": "MoF3", "BEB on Hartree–Fock's levels": 6.95, "BEB on G₀W₀'s levels": 8.33}, {"member": "MoF2Cl", "BEB on Hartree–Fock's levels": 8.72, "BEB on G₀W₀'s levels": 10.4}, {"member": "MoFCl2", "BEB on Hartree–Fock's levels": 10.8, "BEB on G₀W₀'s levels": 12.7}, {"member": "MoCl3", "BEB on Hartree–Fock's levels": 13.3, "BEB on G₀W₀'s levels": 15.2}], "agreement": {"BEB on G₀W₀'s levels against BEB on Hartree–Fock's levels": {"on_each_member's_sign": {"agree": 4, "disagree": 0}, "on_each_pair's_order": {"agree": 6, "disagree": 0}, "mean_difference": 1.71, "mean_absolute_difference_as_percent_of_the_mean_size": 17.2, "mean_absolute_difference_in_changes_between_members_as_percent_of_their_mean_size": 8.4}}}, {"quantity": "the mean static electronic polarisability, in Å³", "methods_and_checks": ["ωB97M-V without its VV10 term, in PySCF, with all electrons in x2c-TZVPPall and diffuse functions. The polarisability is the electronic part alone, from the dipole in small static fields. The check that follows covers only the members that are marked as within it. On 16 measured polarisabilities (of hydrides, halides, three metallocenes and OsO4), ωB97M-V is off by a mean of 0.31 Å³ (3.6%), which passes the limit of 6% that was set beforehand, as do its trends."], "members": [{"member": "MoF3", "ωB97M-V": 5.41}, {"member": "MoF2Cl", "ωB97M-V": 7.6}, {"member": "MoFCl2", "ωB97M-V": 9.93}, {"member": "MoCl3", "ωB97M-V": 12.4}]}]}